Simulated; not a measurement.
{"formula": "Ba3LaS4", "space_group": "Cmmm", "property": "plasma frequency and Fermi velocity", "method": {"name": "r²SCAN+rVV10", "program": "The DFT code and BoltzTraP2 26.3.1", "known_error": "In our tests on 28 metals, its plasma frequencies missed the measured ones by 13% in the median and were mostly too high, most of all in the magnets Fe and FeSn, at 1.7 and 2.6 times the measured."}, "notes": ["BoltzTraP2 interpolated the bands from 1024 irreducible k-points. The sums over the Fermi surface are at 300 K, without spin–orbit coupling. The plasma frequency is Drude's, unscreened. All electrons are taken to have one mean free path λ, which isn't calculated. Correlations that make electrons heavier are left out."], "values": {"plasma_frequency_eV": 3.06, "rms_fermi_velocity_1e5_m_per_s": 6.32, "resistivity_times_mean_free_path_1e-16_ohm_m2": 33.3, "lowest_plasma_frequency_eV": 2.9, "highest_plasma_frequency_eV": 3.15, "resistivity_times_mean_free_path_along_best_axis_1e-16_ohm_m2": 31.1, "resistivity_times_mean_free_path_along_worst_axis_1e-16_ohm_m2": 38.1}, "structure": {"cell": {"a": 8.86, "b": 12.466, "c": 4.385}, "sites": [["Ba", "2a", 0, 0, 0], ["Ba", "4f", 0.25, 0.25, 0.5], ["La", "2b", 0.5, 0, 0], ["S", "4h", 0.2686, 0, 0.5], ["S", "4i", 0, 0.2619, 0]], "relaxed_in": "r²SCAN+rVV10", "starting_structure": "a calculated one from the Alexandria database"}, "ground_state": {"method": "r²SCAN+rVV10", "program": "dft", "energy_above_hull_meV_per_atom": 33, "magnetic_order": "none"}, "notes_on_the_results": {"notes": ["The plasma frequency is 3.15 eV along a, 3.13 along c and 2.90 along b, with a root mean square of 3.06. On their own k-mesh, these sums have 0.27 states per eV and atom at the Fermi level.", "The resistivity times λ is 31.1 × 10⁻¹⁶ Ω m² along a, 31.6 along c and 38.1 along b, with a harmonic mean of 33.3."]}, "run_times": {"this_property": ["r²SCAN+rVV10 single point with band energies, 7 runs (8 atoms, 225 k-points): from 8 s (bands at 65 k-points) to 21 s (bands at 320 k-points) on 16 vCPUs, summing to 99 s.", "BoltzTraP2, band interpolation and Boltzmann transport, 4 runs (8 atoms, 2 bands): from 2 s (152 irreducible k-points) to 5 s (1,024 irreducible k-points) on 4 vCPUs (Intel Xeon), summing to 13 s.", "Together these used 27 vCPU-minutes."]}}